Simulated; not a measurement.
{"formula": "Ca2GdO3", "space_group": "P-3m1", "property": "orbital make-up of the electronic states", "method": {"name": "r²SCAN, with Löwdin's projections of the states", "program": "our DFT code", "known_error": "In our tests on 61 crystals, our DFT code and VASP agreed within 0.05 eV on a centre and 1 point on a share nine times in ten, but another choice of orbitals often changes a share by 10 to 60% of itself, and typically moves a centre by 0.1 eV, or by 0.3 for an early metal's d and 0.7 for a metal's p."}, "notes": ["Our DFT code projects the states on free atoms' orbitals, made orthogonal by Löwdin's method, and our own script averages over energy, so counts and shares are approximate.", "A shell's centre is the mean energy of the middle 80% of its filled states, over all its element's atoms, and its marks are the means around their 10% and 90% points. Its count includes its share of the bonds, so a formally empty shell has one too.", "What a shell has below the lowest energy that is counted, as in the 2s bands of N, O and F, is left out, so its count can be short.", "r²SCAN puts Gd's filled 4f states about 3 eV too high, and its empty ones too low.", "Energies are from the Fermi level, and states are counted down to −12 eV. A shell may have gaps between its marks, so its centre is a mean and needn't be a level. Weight in a distant band can pull a mark far out, and the centre too.", "Densities of states are of both spins, and are converged to about 5%, except beside narrow peaks and in dips. Those at the Fermi level are averaged over about 0.1 eV, so beside a steep edge they take in its tail.", "The rest of the states lies in shells that aren't named, such as most elements' outer s, or in no orbital, as between the atoms. Most metals' empty p shells aren't projected on, so their neighbours' counts and shares take in part of that weight.", "The empty d shell of Ca is projected on for the shares, and not for the counts.", "The d shells of Ca and Gd are wide enough to take in part of the neighbours' states, so their weight in the filled states and at the Fermi level can be too high.", "These states are calculated without spin–orbit coupling, which would split Gd 4f.", "The remaining notes are on the crystal's structure and ground state.", "Without a U, r²SCAN can turn an insulating oxide or halide with moments into a metal.", "r²SCAN can choose the wrong magnetic order in a metal."], "caution": "The crystal's structure or ground state is in some doubt; see the notes after the results.", "values": {"filled_shells": {"Gd 5d": {"electrons_per_atom": 1.7, "centre_eV": -3.89, "lower_mark_eV": -6.7, "upper_mark_eV": -0.2}, "Gd 4f": {"electrons_per_atom": 7.1, "centre_eV": -5.77, "lower_mark_eV": -6.2, "upper_mark_eV": -5.1}, "O 2p": {"electrons_per_atom": 5.2, "centre_eV": -5.53, "lower_mark_eV": -6.6, "upper_mark_eV": -4.7}}, "states_at_the_fermi_level_per_eV_per_atom": 0.17, "mean_states_per_eV_per_atom_in_ranges_from_the_fermi_level": {"−1.5 to 0 eV": 0.11, "−0.3 to 0 eV": 0.18, "0 to 0.3 eV": 0.19, "0 to 1.5 eV": 0.81}, "shares_at_the_fermi_level_percent": {"Gd 5d": 61, "Ca 3d": 17, "Gd 4f": 11, "O 2p": 9, "the rest": 2}, "states_at_the_fermi_level_per_eV_per_atom_of_its_element": {"Ca 3d": 0.086, "Gd 5d": 0.63, "Gd 4f": 0.11, "O 2p": 0.03}}, "structure": {"cell": {"a": 3.387, "c": 8.444}, "sites": [["Ca", "2d", "1/3", "2/3", 0.3371], ["Gd", "1a", 0, 0, 0], ["O", "1b", 0, 0, 0.5], ["O", "2d", "1/3", "2/3", 0.8279]], "relaxed_in": "r²SCAN", "starting_structure": "a calculated one from the Open Quantum Materials Database"}, "ground_state": {"method": "r²SCAN", "program": "our DFT code", "energy_above_hull_meV_per_atom": 73, "magnetic_order": "antiferromagnetic"}, "notes_on_the_results": {"notes": ["Within 1.5 eV of the Fermi level the density of states, per eV and atom and averaged over about 0.1 eV, is highest (3.00) at +1.35 eV. It stays above half of that from +1.18 to +1.48 eV. Unaveraged, it is under 0.002, as in a gap or a very light band, from about −4.27 to −1.12 eV.", "The remaining notes are on the crystal's structure and ground state.", "A non-collinear magnetic order, of which none was calculated, is likely to be lower.", "In its magnetic order, a distortion shifts atoms by up to 0.01 Å, which is averaged out in the structure that is given."]}, "run_times": {"this_property": ["Our DFT code, r²SCAN single point with density of states, 2 runs (24 atoms, 180 k-points, 880-point k-mesh for the density of states, spin-polarised): 94 s to 4.1 min each on 16 vCPUs.", "Of these, the runs added for the analysis of the shells (methods run: r²SCAN) used 66 vCPU-minutes.", "Of these, the runs added for the analysis of the Fermi level (methods run: r²SCAN) used 25 vCPU-minutes.", "A calculation may also rest on runs that weren't added for it."]}}